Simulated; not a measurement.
{"formula": "CdZnTeSe", "space_group": "Cc", "property": "band gap under pressure", "method": {"name": "r²SCAN+rVV10, from cells of slightly less and more volume with the shape and atoms relaxed, at 0 K", "program": "dft", "known_error": "In our tests of r²SCAN on nine mostly stiff crystals without moments, the gap's dE/d ln V was on average 1.0 eV from the measured one and its dE/dP 7 meV per GPa, though a soft crystal's error per GPa can be many times that."}, "notes": ["The slopes leave out spin–orbit coupling, which can change them.", "The remaining notes are on the crystal's structure and ground state.", "The gap in r²SCAN+rVV10 is typically 20 to 30% too narrow, by our tests.", "With spin–orbit coupling a gap in r²SCAN+rVV10 is usually too narrow, so it needn't be nearer the real one than the gap without."], "values": {"gap_slope_with_pressure_meV_per_GPa": 64.2, "gap_slope_with_log_volume_eV": -3.43, "least_direct_gap_slope_with_log_volume_eV": -3.43, "hydrostatic_bulk_modulus_GPa": 53.4}, "structure": {"cell": {"a": 8.637, "b": 8.634, "c": 7.363, "beta": 125.16}, "sites": [["Cd", "4a", 0, 0.1352, 0], ["Zn", "4a", 0.023, 0.3875, 0.4997], ["Te", "4a", 0.1517, 0.1377, 0.7501], ["Se", "4a", 0.1255, 0.3885, 0.2497]], "relaxed_in": "r²SCAN+rVV10", "starting_structure": "a calculated one from the Open Quantum Materials Database"}, "ground_state": {"method": "r²SCAN+rVV10", "program": "dft", "energy_above_hull_meV_per_atom": 35, "band_gap_eV": 1.3, "band_gap_with_spin_orbit_eV": 1.14, "magnetic_order": "none"}, "notes_on_the_results": {"notes": ["With 2% less and more volume (steps of 0.02 in ln V), and the shape and atoms relaxed, the pressure changes by +1.12 and −1.02 GPa, which is a bulk modulus of 53.4 GPa. Each 1% of volume changes a by 0.33%, b by 0.32% and c by 0.35%, and the angles too.", "The r²SCAN+rVV10 gap changes by +69 meV when squeezed and by −68 meV when stretched, so dE/d ln V is −3.43 eV and dE/dP is 64.2 meV per GPa.", "The gap stays direct, so the least direct gap has nearly the same slope."]}, "run_times": {"this_property": ["r²SCAN+rVV10 relaxation in a fixed cell, 7 runs (8 atoms, 180 k-points): from 14 s (1 step) to 30 s (4 steps) on 16 vCPUs (AMD EPYC), summing to 2.5 min.", "r²SCAN+rVV10 single point with band energies, 3 runs (8 atoms, 45 k-points): from 21 s (bands at 45 k-points) to 30 s (bands at 58 k-points) on 4 vCPUs (AMD EPYC), summing to 73 s.", "Together these used 45 vCPU-minutes."]}}